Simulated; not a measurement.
{"formula": "YSc2Te4", "space_group": "C2/m", "property": "electric field gradients and quadrupole couplings", "method": {"name": "r²SCAN+rVV10", "program": "dft", "known_error": "In our tests on 74 crystals, 83 quadrupole couplings of various elements lay typically 10% from the measured ones, and within 25% four times in five, though small ones can be far off."}, "notes": ["The gradients are for atoms at rest. Vzz is the tensor's principal value of largest size. A coupling is the size of eQVzz/h, for the isotope's tabulated quadrupole moment Q (Stone, IAEA, INDC(NDS)-0833, 2021). A site's number counts its element's sites in the structure's order.", "Spin–orbit coupling is left out, which can move the gradients at and beside Te. In our tests it moved some heavy elements' by next to nothing, and Bi's in Bi₂Se₃ by over half."], "caution": "Some of these results are doubtful; see the notes after them.", "values": {"sites": {"Y": {"Vzz_1e21_V_per_m2": -4.57, "asymmetry": 0.12}, "Sc": {"Vzz_1e21_V_per_m2": -1.42, "asymmetry": 0.03, "Vzz_axis": "at 54° to its shortest bond (to Te)", "isotope": "45Sc", "quadrupole_coupling_size_MHz": 7.54, "highest_NQR_line_MHz": 1.62}, "Te1": {"Vzz_1e21_V_per_m2": -3.25, "asymmetry": 0.66}, "Te2": {"Vzz_1e21_V_per_m2": -4.59, "asymmetry": 0.32}}}, "structure": {"cell": {"a": 15.739, "b": 4.182, "c": 7.232, "beta": 116.53}, "sites": [["Y", "2a", 0, 0, 0], ["Sc", "4i", 0.2538, 0, 0.2726], ["Te", "4i", 0.1247, 0, 0.464], ["Te", "4i", 0.3639, 0, 0.0289]], "relaxed_in": "r²SCAN+rVV10", "starting_structure": "a calculated one from the Alexandria database"}, "ground_state": {"method": "r²SCAN+rVV10", "program": "dft", "energy_above_hull_meV_per_atom": 27, "magnetic_order": "none"}, "notes_on_the_results": {"notes": ["At Y, Te1 and Te2, a coarser mesh of k-points may change the gradient by up to a quarter, or by 0.04 × 10²¹ V/m² where it is small."]}, "run_times": {"this_property": ["r²SCAN+rVV10 single point with electric field gradients, 2 runs (7 atoms): 24 s (1,024 k-points) and 33 s (1,920 k-points) on 16 vCPUs (AMD EPYC)."]}}